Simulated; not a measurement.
{"formula": "Ba2CaSi4B2O14", "space_group": "I-42m", "property": "piezoelectric response", "method": {"name": "r²SCAN, from the Berry phases and stresses of strained cells, the Born charges and the vibrations at Γ, at 0 K", "program": "dft", "known_error": "In our tests of r²SCAN on three crystals like wurtzite, d₃₃ was 2 to 20% from the measured one, and a soft crystal's coefficients, or those whose electrons' and atoms' parts largely cancel, can be much further off."}, "notes": ["The coefficients are the independent ones of one domain, in Voigt's notation, with x along a and y in the plane of a and b. e is for a held strain, and d for a free crystal. Both change sign in the inverted crystal.", "The remaining notes are on the crystal's structure and ground state.", "The gap in r²SCAN is typically 20 to 30% too narrow, by our tests."], "values": {"largest_longitudinal_e_C_per_m2": 0.23, "largest_longitudinal_d_pC_per_N": 2.5, "largest_shear_d_pC_per_N": 4.4, "size_of_hydrostatic_d_pC_per_N": 0.0, "largest_longitudinal_g_mV_m_per_N": 38.9, "largest_thickness_coupling_k2_percent": 0.5, "largest_shear_thickness_coupling_k2_percent": 1.3, "largest_clamped_film_e31f_C_per_m2": 0.25, "largest_harvesting_figure_GPa": 1.0, "e_C_per_m2": {"e14": -0.2, "e36": -0.2}, "d_pC_per_N": {"d14": -4.4, "d36": -4.3}, "elastic_constants_GPa": {"C11": 173, "C12": 78.7, "C13": 53.0, "C33": 144, "C44": 44.8, "C66": 47.5}}, "structure": {"cell": {"a": 10.947, "c": 10.296}, "sites": [["Ba", "8i", 0.2048, 0.2048, 0.4991], ["Ca", "4e", 0, 0, 0.2553], ["Si", "16j", 0.0146, 0.2987, 0.7636], ["B", "8f", 0.167, 0, 0], ["O", "8i", 0.0937, 0.0937, 0.0664], ["O", "16j", 0.0029, 0.1969, 0.3455], ["O", "16j", 0.0604, 0.2462, 0.9023], ["O", "16j", 0.1107, 0.3765, 0.2116]], "relaxed_in": "r²SCAN", "starting_structure": "a measured one from the Crystallography Open Database"}, "ground_state": {"method": "r²SCAN", "program": "dft", "energy_above_hull_meV_per_atom": 0, "magnetic_order": "none"}, "notes_on_the_results": {"notes": ["The longitudinal e is largest in size along (x, y, z) = (0.58, 0.58, 0.58), at −0.23 C/m². Of that, +0.23 comes from the electrons with the atoms held, and −0.46 from the atoms' shifts.", "A plate's most nearly longitudinal thickness vibration has a coupling k² of up to 0.5%, with the plate's normal along (x, y, z) = (0.56, 0.56, 0.62). Along it, the static permittivity with the cell held is 7.2, and the stiffness against stretching is 154 GPa. A shear thickness vibration's k² is up to 1.3%, with the normal along (x, y, z) = (0.70, 0.00, 0.72). Its motion is along (x, y, z) = (0.00, 1.00, 0.00), with an e of 0.20 C/m² in size and a stiffness at zero field of 46.1 GPa. The static permittivity along that normal is 7.2.", "In a film that its substrate holds in the plane, the transverse coefficient e₃₁,f, which is the charge on its faces for a stretch in the plane, is up to 0.25 C/m² in size, with the film's normal along (x, y, z) = (0.41, 0.41, 0.81). With that normal, e₃₁,f is +0.25 C/m² for a stretch along (x, y, z) = (0.71, −0.71, 0.00), against +0.09 for one across that. Of the +0.25, −0.25 comes from the electrons with the atoms held, and +0.50 from the atoms' shifts. The harvesting figure e₃₁,f²/ε is up to 1.0 GPa, with the normal along (x, y, z) = (0.41, 0.41, 0.81), where the film's relative permittivity is 7.2.", "In size, the largest longitudinal d is 2.5 pC/N, along (x, y, z) = (0.58, 0.58, 0.58). The largest voltage coefficient g of a plate with electrodes on its faces, which is d over the free crystal's permittivity, both along its normal, is 38.9 mV m/N, along (x, y, z) = (0.57, 0.57, 0.58). The largest shear coefficient of any cut is 4.4 pC/N in size, with the field along a, and the shear in the plane normal to the field. The crystal isn't polar, so an equal pressure on all sides gives no polarisation."]}, "run_times": {"this_property": ["r²SCAN DFPT Γ-point phonons, permittivity and Born charges with their ground state (46 atoms, 3×3×3 k-mesh, further k-points of its own for the field's response): 2.9 min on 16 vCPUs (AMD EPYC).", "r²SCAN single point with Berry-phase polarisation, 3 runs (46 atoms, 3×3×3 k-mesh): 28 to 39 s each on 4 vCPUs (AMD EPYC), summing to 1.7 min.", "r²SCAN single point with Berry-phase polarisation, 2 runs (46 atoms, 3×3×3 k-mesh): 16 to 17 s each on 16 vCPUs (AMD EPYC).", "Together these used 62 vCPU-minutes."]}}